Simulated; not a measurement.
{"formula": "C6H13Cl2NO2PtS", "space_group": "P-1", "property": "effective masses", "method": {"name": "r²SCAN+rVV10 without spin–orbit coupling or phonons, as the bare bands' conductivity masses, averaged over each edge's carriers at 300 K", "program": "The DFT code and BoltzTraP2 26.3.1"}, "notes": ["A carrier's mass is the harmonic mean over directions.", "The distance to the next band is the least at one k-point, among the states within 0.1 eV of the edge.", "A density-of-states mass gives the effective density of states at 300 K, and can lie under the conductivity mass where a band isn't parabolic.", "Coordinates of k are in the reciprocal axes of the conventional cell.", "The remaining notes are on the crystal's structure and ground state.", "In a crystal of molecules, the gap in r²SCAN+rVV10 was typically 35 to 45% narrower than by G₀W₀ in our tests."], "caution": "Some of these results are doubtful; see the notes after them.", "values": {"electron_mass_mₑ": 2.0, "electron_masses_by_direction_mₑ": {"at 21° from the normal to the bc plane": 0.86, "at 17° from [1−1−1]": 4.1, "at 15° from [11−1]": 16}, "electron_density_of_states_mass_mₑ": 2.9, "effective_density_of_conduction_states_at_300_K_per_cm3": 1.2e+20, "conduction_bottom_at": "Γ", "distance_to_the_next_conduction_band_eV": 0.33, "hole_mass_mₑ": 11, "hole_masses_by_direction_mₑ": {"at 10° from [110]": 6.8, "at 19° from [1−10]": 12, "at 16° from the normal to the ab plane": 32}, "hole_density_of_states_mass_mₑ": 8.6, "effective_density_of_valence_states_at_300_K_per_cm3": 6.4e+20, "valence_top_at": "zone-boundary point k = (0.5, 0, −0.5)", "distance_to_the_next_valence_band_eV": 0.0}, "structure": {"cell": {"a": 7.82, "b": 8.356, "c": 10.13, "alpha": 106.86, "beta": 103.22, "gamma": 109.97}, "sites": [["N", "2i", 0.0882, 0.2435, 0.3705], ["H", "2i", 0.0189, 0.7246, 0.679], ["H", "2i", -0.0218, 0.2389, 0.5372], ["H", "2i", 0.1908, 0.5541, 0.3094], ["H", "2i", 0.2087, 0.2383, 0.575], ["H", "2i", 0.216, 0.5625, 0.7194], ["H", "2i", 0.203, 0.0769, 0.0982], ["H", "2i", 0.3151, 0.2998, 0.094], ["H", "2i", 0.3542, 0.7688, 0.5995], ["H", "2i", 0.4413, 0.611, 0.3943], ["H", "2i", 0.391, 0.7825, 0.0624], ["H", "2i", 0.461, 0.1797, 0.1355], ["H", "2i", 0.4644, 0.139, 0.7455], ["H", "2i", 0.4725, 0.3379, 0.8822], ["Pt", "2i", -0.0001, 0.0355, 0.7456], ["C", "2i", 0.1217, 0.3016, 0.53], ["C", "2i", 0.2146, 0.508, 0.608], ["C", "2i", 0.2898, 0.6186, 0.5443], ["C", "2i", 0.2949, 0.5403, 0.394], ["C", "2i", 0.3195, 0.1663, 0.0738], ["C", "2i", 0.4774, 0.2041, 0.8599], ["O", "2i", 0.2621, 0.3492, 0.351], ["O", "2i", 0.2777, 0.8732, 0.8555], ["S", "2i", 0.2718, 0.0549, 0.8832], ["Cl", "2i", 0.0918, 0.3471, 0.8777], ["Cl", "2i", 0.2902, 0.9899, 0.4049]], "relaxed_in": "r²SCAN+rVV10", "starting_structure": "a measured one from the Crystallography Open Database"}, "ground_state": {"method": "r²SCAN+rVV10", "program": "dft", "energy_above_hull_meV_per_atom": 299, "magnetic_order": "none"}, "notes_on_the_results": {"notes": ["The remaining notes are on the crystal's structure and ground state.", "Its volume ends 7% smaller than in the measured structure from which it began. The calculation leaves out thermal and zero-point expansion."], "on_the_method": {"known_error": "We have no test on crystals of molecules or on bands as narrow as its holes', whose masses depend strongly on the functional, and whose real carriers often hop as small polarons."}}, "run_times": {"this_property": ["r²SCAN+rVV10 single point with band energies, 6 runs (52 atoms, 18 k-points): from 25 s (bands at 1 k-point) to 2.3 min (bands at 320 k-points) on 16 vCPUs (Intel Xeon), summing to 6.7 min.", "BoltzTraP2, band interpolation and Boltzmann transport (52 atoms, 10 bands, 592 irreducible k-points): 10 s on 4 vCPUs (AMD EPYC).", "Together these used 1.8 vCPU-hours."]}}